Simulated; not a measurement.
{"formula": "AgNiGaF6", "space_group": "P-31c", "property": "dielectric response", "method": {"name": "r²SCAN+U (U = 2.4 eV on Ni) finite displacements for the vibrations and the Born charges, by forces and Berry phases, and HSE06 perturbation theory for the electronic permittivity, at 0 K, in its magnetic order", "program": "dft", "known_error": "In our tests of this method on magnetic insulators in which HSE06 gave a value, most of them with a U, the electronic permittivity was typically 5% from the measured one (12 crystals, whose mean errors reached 10%), and the static one typically 7% (15, many measured at room temperature, whose mean errors reached 21%)."}, "notes": ["Perturbation theory here doesn't take r²SCAN with spin, so the electronic permittivity is HSE06's, on the same structure.", "The indices and the reflectance, at normal incidence, hold well below the gap and above the vibrations, and the polarisability is by Clausius and Mossotti's relation. A single permittivity is a mean over directions, and the single index and the reflectance follow from the mean electronic permittivity. The principal indices are listed lowest first, and the birefringence is their spread.", "Tensors have x along a and y in the plane of a and b, and a Born tensor is that of the atom at its site's listed position, with a row for each direction of the field.", "The listed frequencies are harmonic, at Γ and transverse, with each degenerate set given once. Stability away from Γ wasn't calculated.", "The remaining notes are on the crystal's structure and ground state.", "In our tests on five chlorides and bromides, the gap in r²SCAN with a U was up to 1.5 eV too narrow. We have tested no fluoride, whose gap may be several eV too narrow.", "r²SCAN+U can choose the wrong magnetic order, or give one to a crystal that really has none."], "caution": "The crystal's structure or ground state is in some doubt; see the notes after the results.", "values": {"static_permittivity": 5.44, "electronic_permittivity": 2.26, "ionic_permittivity": 3.18, "refractive_index": 1.5, "principal_refractive_indices": [1.48, 1.514, 1.514], "birefringence": 0.033, "reflectance_below_the_gap": 0.04, "electronic_polarisability_Å3_per_formula_unit": 8.57, "static_permittivity_tensor": [[5.63, 0, 0], [0, 5.63, 0], [0, 0, 5.07]], "electronic_permittivity_tensor": [[2.29, 0, 0], [0, 2.29, 0], [0, 0, 2.19]], "born_charges_e": [{"site": "Ag", "mean": 1.39, "tensor": [[1.31, 0, 0], [0, 1.31, 0], [0, 0, 1.56]]}, {"site": "Ni", "mean": 2.03, "tensor": [[2.24, 0, 0], [0, 2.24, 0], [0, 0, 1.62]]}, {"site": "Ga", "mean": 2.99, "tensor": [[3.2, 0, 0], [0, 3.2, 0], [0, 0, 2.57]]}, {"site": "F", "mean": -1.07, "tensor": [[-1.19, -0.16, 0.15], [-0.17, -1.06, -0.3], [0.13, -0.3, -0.96]]}], "infrared_active_frequencies_cm-1": [72, 88, 92, 135, 152, 201, 218, 274, 319, 367, 386, 393, 461, 492], "permittivity_that_each_adds": [0.03, 0.61, 0.77, 0.0, 0.02, 0.0, 0.4, 0.02, 0.12, 0.0, 0.78, 0.17, 0.16, 0.11], "other_optical_frequencies_cm-1": [47, 72, 110, 141, 148, 201, 209, 214, 223, 274, 313, 357, 385, 412, 441, 442, 485, 520, 521, 527], "highest_polar_longitudinal_frequency_cm-1": 540}, "structure": {"cell": {"a": 5.203, "c": 10.364}, "sites": [["Ag", "2b", 0, 0, 0], ["Ni", "2c", "1/3", "2/3", 0.25], ["Ga", "2d", "2/3", "1/3", 0.25], ["F", "12i", 0.0159, 0.3779, 0.6484]], "relaxed_in": "r²SCAN+U (U = 2.4 eV on Ni)", "starting_structure": "a calculated one from the Alexandria database"}, "ground_state": {"method": "r²SCAN+U", "program": "dft", "energy_above_hull_meV_per_atom": 24, "magnetic_order": "ferromagnetic", "kind_of_order_is_decided_in_this_method": false}, "notes_on_the_results": {"notes": ["Of the 3.18 that the ions add to the mean permittivity, 0.78 comes from the vibration at 386 cm⁻¹ (kinetic energy 74% F and 18% Ni), 0.77 from that at 92 cm⁻¹ (69% Ag and 16% F) and 0.61 from that at 88 cm⁻¹ (54% Ag and 40% F). The polar vibrations' mean frequency, weighted by what each adds and taken over inverse squares, is 130 cm⁻¹.", "The lowest optical vibration's kinetic energy is 48% F, 28% Ga and 24% Ni, and the highest one's 65% F and 26% Ga.", "The structure's symmetry forbids piezoelectricity.", "For comparison, the crystal was relaxed again and calculated wholly in PBEsol, with a U of 6.2 eV on Ni. Its volume there is 0.2% larger. Its gap on the k-mesh is then 2.06 eV. That gives a mean electronic permittivity of 2.55 and a static one of 6.08, with the lowest vibration at 43 cm⁻¹. That relaxation, and any run in PBEsol with phonons or Berry phases, count in this record's times, but not in its values.", "The remaining notes are on the crystal's structure and ground state.", "The magnetic order is undecided, since the lowest states are too close to rank with confidence."]}, "run_times": {"this_property": ["r²SCAN+U finite-difference Γ-point phonons with their ground state (18 atoms, 75 k-points, spin-polarised): 2.5 min on 16 vCPUs (AMD EPYC).", "r²SCAN+U single point with Berry-phase polarisation (18 atoms, 108 k-points, spin-polarised): 22 s on 4 vCPUs (AMD EPYC).", "r²SCAN+U single point with Berry-phase polarisation, 9 runs (18 atoms, 108 k-points, spin-polarised): 31 to 38 s each on 16 vCPUs (AMD EPYC), summing to 5.0 min.", "HSE06 single point (18 atoms, 32 k-points, spin-polarised): 38 s on 16 vCPUs (AMD EPYC).", "HSE06 DFPT permittivity and Born charges with their ground state (18 atoms, 32 k-points, further k-points of its own for the field's response, spin-polarised): 4.1 min on 32 vCPUs (AMD EPYC).", "PBEsol+U single point, 2 runs (18 atoms, spin-polarised): 13 s (48 k-points) and 26 s (196 k-points) on 4 vCPUs (AMD EPYC).", "PBEsol+U relaxation (18 atoms, 48 k-points, spin-polarised, 5 steps): 17 s on 4 vCPUs (AMD EPYC).", "PBEsol+U single point with band energies, 2 runs (18 atoms, 196 k-points, spin-polarised): 10 s (bands at 35 k-points) and 10 s (bands at 27 k-points) on 16 vCPUs (AMD EPYC).", "PBEsol+U DFPT Γ-point phonons, permittivity and Born charges with their ground state (18 atoms, 75 k-points, further k-points of its own for the field's response, spin-polarised): 91 s on 16 vCPUs (AMD EPYC).", "Together these used 4.9 vCPU-hours."]}}